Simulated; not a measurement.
{"formula": "YCu2As2O4Se2", "space_group": "C2/m", "property": "magnetic ground state among collinear orders", "method": {"name": "r²SCAN", "program": "dft", "known_error": "On oxides and halides that come out as metals without a U in our tests, it told rightly whether a magnet has a net moment or is an antiferromagnet in 25 of 44, and gave moments to 32 of 38 that have no magnetic order. Its competing phases and elements may have used any of our builds. Put on one zero, their energies agreed within 0.13 meV per atom in nine of ten, but about one magnetic run in fifty ended in another state."}, "values": {"magnetic_order": "none", "kind_of_order_is_decided_in_this_method": true, "net_moment_μB_per_formula_unit": 0.0}, "structure": {"cell": {"a": 5.613, "b": 5.532, "c": 11.828, "beta": 98.27}, "sites": [["Y", "2a", 0, 0, 0], ["Cu", "4h", 0, 0.2633, 0.5], ["As", "4i", 0.4742, 0, 0.1962], ["O", "8j", 0.1752, 0.2725, 0.8873], ["Se", "4i", 0.2046, 0, 0.3773]], "relaxed_in": "r²SCAN", "starting_structure": "a calculated one from the Alexandria database"}, "ground_state": {"method": "r²SCAN", "program": "dft", "energy_above_hull_meV_per_atom": 82}, "notes_on_the_results": {"notes": ["No lower state came from starting with parallel or opposed spins.", "The ground state's Fermi level lies about 0.5 eV below a gap of about 0.7 eV, with 1 hole between them for every 11 atoms."]}}